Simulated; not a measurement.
{"formula": "YAl2", "space_group": "Fd-3m", "property": "plasma frequency and Fermi velocity", "method": {"name": "r²SCAN", "program": "The DFT code and BoltzTraP2 26.3.1", "known_error": "In our tests on 28 metals, its plasma frequencies missed the measured ones by 13% in the median and were mostly too high, most of all in the magnets Fe and FeSn, at 1.7 and 2.6 times the measured."}, "notes": ["BoltzTraP2 interpolated the bands from 165 irreducible k-points. The sums over the Fermi surface are at 300 K, without spin–orbit coupling. The plasma frequency is Drude's, unscreened. All electrons are taken to have one mean free path λ, which isn't calculated. Correlations that make electrons heavier are left out."], "caution": "The crystal's structure or ground state is in some doubt; see the notes after the results.", "values": {"plasma_frequency_eV": 3.7, "rms_fermi_velocity_1e5_m_per_s": 4.25, "resistivity_times_mean_free_path_1e-16_ohm_m2": 17.5}, "structure": {"origin_choice": 2, "cell": {"a": 7.855}, "sites": [["Y", "8a", 0.125, 0.125, 0.125], ["Al", "16d", 0.5, 0.5, 0.5]], "relaxed_in": "r²SCAN", "starting_structure": "a calculated one from the Materials Project"}, "ground_state": {"method": "r²SCAN", "program": "dft", "energy_above_hull_meV_per_atom": 0, "magnetic_order": "none"}, "notes_on_the_results": {"notes": ["The remaining notes are on the crystal's structure and ground state.", "Learned potentials relaxed some other structures of this formula and put them higher, and DFT didn't calculate them, so one may still be lower."]}, "run_times": {"this_property": ["r²SCAN single point with band energies, 3 runs (6 atoms, 7×7×7 k-mesh): from 2 s (bands at 35 k-points) to 10 s (bands at 165 k-points) on 4 vCPUs, summing to 16 s.", "r²SCAN single point with band energies, 2 runs (6 atoms, 7×7×7 k-mesh, bands at 320 k-points): 3 to 4 s each on 16 vCPUs.", "BoltzTraP2, band interpolation and Boltzmann transport, 3 runs (6 atoms, 4 bands): from 6 s (35 irreducible k-points) to 7 s (72 irreducible k-points) on 4 vCPUs (Intel Xeon), summing to 19 s.", "Together these used 4.2 vCPU-minutes."]}}